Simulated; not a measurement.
{"formula": "Pb2Nb2O3(SeO3)4", "space_group": "C2/c", "property": "the band gap in LAK, TASK, mTASK or HLE17, semilocal stand-ins for a hybrid", "method": {"name": "a meta-GGA made for gaps, starting from the crystal as relaxed in r²SCAN", "program": "VASP 6.6.1", "settings": {"functional": "LAK"}, "run_in": "LAK", "in_general": "Each meta-GGA is self-consistent on the ground state's structure and magnetic order, without spin–orbit coupling. Against measured gaps, our mean signed errors for s–p semiconductors and for insulators over 4.5 eV were: TASK +0.1 and −0.5 eV, mTASK +0.4 and +0.5, LAK −0.2 and −2.4, HLE17 −0.3 and −1.7, and r²SCAN −0.6 and −2.5. All were low for oxides with empty d shells, and TASK averaged −0.7 in oxides and fluorides. VASP gives the levels, and our own scripts find the band edges. Any check in GPAW calls Libxc through a wrapper of our own for LAK and HLE17, and makes some of its PAW files afresh."}, "values": {"band_gap_in_LAK_in_eV": 3.12, "excess_of_the_least_direct_gap_over_the_band_gap_in_LAK_in_eV": 0.02}, "structure": {"cell": {"a": 26.686, "b": 7.062, "c": 7.706, "beta": 94.37}, "sites": [["Pb", "8f", 0.2033, 0.1111, 0.3125], ["Nb", "8f", 0.071, 0.492, 0.2385], ["Se", "8f", 0.0797, 0.0754, 0.5147], ["Se", "8f", 0.1888, 0.3911, 0.9384], ["O", "4e", 0, 0.4974, 0.25], ["O", "8f", 0.0747, 0.2286, 0.6891], ["O", "8f", 0.0754, 0.2236, 0.3363], ["O", "8f", 0.0753, 0.4259, 0.0149], ["O", "8f", 0.1407, 0.0221, 0.5307], ["O", "8f", 0.1485, 0.4957, 0.2866], ["O", "8f", 0.217, 0.2343, 0.813], ["O", "8f", 0.2339, 0.4373, 0.4515]], "relaxed_in": "r²SCAN", "starting_structure": "a measured one from the Crystallography Open Database"}, "notes_on_the_results": {"notes": ["Band gap in LAK, by VASP, on the structure that r²SCAN gave: 3.12 eV, indirect, from a point near k = (0.5, 0.39, −0.11) to a point near k = (0, 0.24, 0). At their nearest, the two edges' k-points lie 0.19 Å⁻¹ apart. The least direct gap is 3.14 eV, at a point near k = (0.17, 0.33, −0.06). Here k is in the reciprocal axes of the conventional cell.", "Band gap in r²SCAN itself, by our DFT code in the ground state: 3.05 eV, indirect, from a point near k = (0.47, 0.42, −0.15) to a point near k = (0, 0.25, 0)."]}, "run_times": {"this_calculation": ["VASP, LAK ground state and band-edge search (46 atoms, 15 k-points): 54 min on 16 vCPUs (Intel Xeon)."]}}